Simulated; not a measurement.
{"formula": "CaCuMnTe3", "space_group": "P2_1/m", "property": "Bader charges", "method": {"name": "r²SCAN+rVV10, with Bader's analysis of the density", "program": "our DFT code", "known_error": "In our tests on over 100 crystals, our DFT code's and VASP's mean charges of an element differed by 0.01 e in the median, and by about 0.3 e at most, in perchlorates, where our DFT code's match a calculation with all the electrons."}, "notes": ["Sites are numbered by element in the order of the structure's list, and are given only where an element's atoms differ by 0.05 e or more.", "A Bader charge is not an oxidation state: in a salt it's usually smaller, and in an alloy it also counts how the atoms share the space.", "Our own script averages the atoms' charges, and gives any maximum of the density on a bond between two like atoms of a non-metal or metalloid to those atoms.", "Electrons between the atoms, as in an electride, count as an atom's unless the density has a maximum there.", "The values leave out spin–orbit coupling.", "The remaining notes are on the crystal's structure and ground state.", "r²SCAN+rVV10 can give a metal moments that are too large, or that the real one lacks, and can choose the wrong order."], "caution": "The crystal's structure or ground state is in some doubt; see the notes after the results.", "values": {"mean_charges_e": {"Ca": 1.45, "Cu": 0.11, "Mn": 0.99, "Te": -0.85}, "charges_of_unlike_sites_e": {"Te1": -0.81, "Te2": -0.93, "Te3": -0.82}, "mean_basin_volumes_Å3": {"Ca": 14.6, "Cu": 14.6, "Mn": 13.2, "Te": 36.8}}, "structure": {"cell": {"a": 7.545, "b": 4.068, "c": 10.189, "beta": 102.44}, "sites": [["Ca", "2e", 0.2412, 0.25, 0.3101], ["Cu", "2e", 0.0642, 0.25, 0.5819], ["Mn", "2e", 0.6776, 0.25, 0.1561], ["Te", "2e", 0.0699, 0.25, 0.8414], ["Te", "2e", 0.5837, 0.25, 0.8638], ["Te", "2e", 0.7242, 0.25, 0.4467]], "relaxed_in": "r²SCAN+rVV10", "starting_structure": "a calculated one from the Open Quantum Materials Database"}, "ground_state": {"method": "r²SCAN+rVV10", "program": "our DFT code", "energy_above_hull_meV_per_atom": 82, "magnetic_order": "ferromagnetic", "kind_of_order_is_decided_in_this_method": false}, "notes_on_the_results": {"notes": ["The remaining notes are on the crystal's structure and ground state.", "The magnetic order is undecided, since the lowest states are too close to rank with confidence."]}, "run_times": {"this_property": ["Our DFT code, r²SCAN+rVV10 single point with Bader charges (12 atoms, 320 k-points, spin-polarised): 76 s on 16 vCPUs (AMD EPYC)."]}}